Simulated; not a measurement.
{"formula": "HfPd6Au", "space_group": "P4/mmm", "property": "relaxed structure and formation energy", "method": {"name": "r²SCAN", "program": "dft", "known_error": "On alloys and other crystals with few anions or none in our tests, it missed measured formation enthalpies by 0.05 eV per atom and volumes by 1.5% on average. Its competing phases and elements may have used any of our builds. Put on one zero, their energies agreed within 0.13 meV per atom in nine of ten, but about one magnetic run in fifty ended in another state."}, "notes": ["A learned potential took the relaxation's first steps, and DFT finished it. No distortion of lower symmetry was looked for, except any that an order of spins or orbitals brings, so the crystal may be unstable against one.", "The values with spin–orbit coupling rest on a further run, with no atom moved. All the others leave it out.", "The hull is built from a list of measured and predicted phases of these elements, in the same method. Most of those were relaxed by a learned potential and then loosely by DFT, which in a few left the potential's cell as it was.", "In our tests the cohesive energies of 22 transition metals missed by 0.4 eV per atom on average, and a compound carries its elements' errors in proportion.", "The states at the Fermi level are averaged over about 0.1 eV.", "A label such as Pd1 counts that element's sites, in the structure's order.", "The formation energy is relative to hcp Hf, fcc Pd (ferromagnetic in r²SCAN, unlike the real metal; the moments lower that metal by about 10 meV per Pd atom) and fcc Au.", "Our list of phases has no other structure of this formula, so none was compared."], "values": {"formation_energy_eV_per_atom": -0.507, "energy_above_hull_meV_per_atom": 3, "cohesive_energy_eV_per_atom": 4.81, "band_gap_eV": 0.0, "states_at_fermi_level_per_eV_per_atom": 0.57, "unenhanced_sommerfeld_coefficient_mJ_per_K2_per_mol_of_atoms": 1.34, "density_g_per_cm3": 13.41, "volume_Å3_per_atom": 15.69, "magnetic_order": "none", "formation_energy_with_spin_orbit_eV_per_atom": -0.508, "band_gap_with_spin_orbit_eV": 0.0, "states_at_fermi_level_with_spin_orbit_per_eV_per_atom": 0.57, "dimensions_of_bonding": 3, "is_polar": false, "nearest_neighbours_Å": {"Pd–Pd": 2.78, "Hf–Pd": 2.79, "Pd–Au": 2.81}, "neighbours": {"Hf": "12 Pd (8 at 2.79 and 4 at 2.81 Å) [cuboctahedron]", "Pd1": "2 Hf at 2.81 Å, 2 Au at 2.81 Å and 8 Pd at 2.81 Å [cuboctahedron]", "Pd2": "8 Pd (2 at 2.78, 4 at 2.81 and 2 at 2.84 Å), 2 Hf at 2.79 Å and 2 Au at 2.83 Å [cuboctahedron]", "Au": "12 Pd (4 at 2.81 and 8 at 2.83 Å) [cuboctahedron]"}, "shortest_distances_of_other_pairs_Å": {"Hf–Au": 3.97, "Hf–Hf": 3.98, "Au–Au": 3.98}, "lowest_mixture_of_other_formulas": [{"formula": "HfPd6Au2", "space_group": "P4_2/mnm", "share_of_atoms": 0.469, "formation_energy_eV_per_atom": -0.472, "structure_is_by_analogy": true}, {"formula": "HfPd8", "space_group": "I4/mmm", "share_of_atoms": 0.281, "formation_energy_eV_per_atom": -0.453, "structure_is_from": "Alexandria"}, {"formula": "Hf2Pd9Au", "space_group": "P4/mmm", "share_of_atoms": 0.25, "formation_energy_eV_per_atom": -0.647, "structure_is_from": "Alexandria"}], "energy_above_that_mixture_meV_per_atom": 3}, "structure": {"cell": {"a": 5.618, "c": 3.978}, "sites": [["Hf", "1a", 0, 0, 0], ["Pd", "2f", 0, 0.5, 0], ["Pd", "4k", 0.2471, 0.2471, 0.5], ["Au", "1c", 0.5, 0.5, 0]], "relaxed_in": "r²SCAN", "before_relaxation": {"source": "a calculated one from the Alexandria database", "space_group": "P4/mmm", "cell": {"a": 5.685, "c": 3.987}, "sites": [["Hf", "1a", 0, 0, 0], ["Pd", "2f", 0, 0.5, 0], ["Pd", "4k", 0.2469, 0.2469, 0.5], ["Au", "1c", 0.5, 0.5, 0]]}}, "notes_on_the_results": {"notes": ["The relaxed crystal is itself among the listed phases, one from Alexandria.", "No lower state came from starting with parallel spins."]}, "run_times": {"relaxation_and_ground_state": ["The learned potential PET-MAD, first guess at the structure, which DFT may not use (8 atoms): 12 s on 4 vCPUs (AMD EPYC).", "r²SCAN single point, 5 runs (8 atoms): from 7 s (250 k-points, light settings) to 16 s (686 k-points) on 4 vCPUs (AMD EPYC), summing to 60 s.", "r²SCAN relaxation (8 atoms, 300 k-points, 5 steps): 16 s on 4 vCPUs (AMD EPYC).", "r²SCAN single point with band energies (8 atoms, 350 k-points, bands at 183 k-points): 30 s on 4 vCPUs (AMD EPYC).", "r²SCAN single point with density of states (8 atoms, 200 k-points, 1,600-point k-mesh for the density of states): 15 s on 4 vCPUs (AMD EPYC).", "r²SCAN+SOC single point with density of states (8 atoms, 200 k-points, 1,600-point k-mesh for the density of states): 26 s on 16 vCPUs (AMD EPYC).", "Together these used 16 vCPU-minutes."]}}